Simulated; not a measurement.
{"formula": "UFe2Al10", "space_group": "Cmcm", "property": "altermagnetism and spin splitting", "method": {"name": "r²SCAN", "program": "dft", "known_error": "Its classing of a given order agreed with a second analysis for all 137 antiferromagnets in our tests, so it is as sure as the calculated order and structure."}, "notes": ["These values belong to the calculated collinear order, which may well not be the real one, and another order would have others.", "The values leave out spin–orbit coupling.", "The remaining notes are on the crystal's structure and ground state.", "A partly filled 5f shell has several states in r²SCAN, and a calculation can end in one that is up to 0.1 eV per atom above the lowest, with another gap and another ranking of the magnetic orders. In our tests, r²SCAN's volumes for metals with moments on uranium ran from 4% too small to 7% too large.", "The moments on uranium are the spins alone, without the orbital moment, which opposes the spin and is usually as large or larger. The real moments on uranium, and their order, may be quite different, and in many such metals they vanish.", "Spin–orbit coupling, which is left out, splits the 5f bands of uranium, and DFT can miss strong correlation in them, so the real states at the Fermi level may be quite different.", "r²SCAN can give a metal moments that are too large, or that the real one lacks, and can choose the wrong order."], "caution": "Some of these results are doubtful; see the notes after them.", "structure": {"cell": {"a": 8.839, "b": 10.152, "c": 8.894}, "sites": [["U", "4c", 0, 0.1204, 0.25], ["Fe", "8d", 0.25, 0.25, 0], ["Al", "8e", 0.2261, 0, 0], ["Al", "8f", 0, 0.1597, 0.5975], ["Al", "8f", 0, 0.3753, 0.0512], ["Al", "8g", 0.1511, 0.6286, 0.25], ["Al", "8g", 0.2294, 0.3608, 0.25]], "relaxed_in": "r²SCAN", "starting_structure": "a calculated one from the Materials Project"}, "values": {"is_altermagnet": false, "largest_spin_moment_within_a_sphere_μB": 2.36}, "ground_state": {"method": "r²SCAN", "program": "dft", "energy_above_hull_meV_per_atom": 0, "magnetic_order": "antiferromagnetic", "kind_of_order_is_decided_in_this_method": false}, "notes_on_the_results": {"notes": ["In the calculated order, spins are opposed in half of the Fe–U pairs at 3.40 Å and in none at 4.90 Å. The real crystal's pattern can be another.", "It isn't an altermagnet, since a translation takes one spin's atoms to the other's, which makes the two spins' bands the same at every k-point. It isn't ranked against other sorts of order, since a lower state was reached in which they weren't tried.", "The remaining notes are on the crystal's structure and ground state.", "The magnetic order is undecided, since a last start reached a state below the one that is given, and no other orders were tried there.", "Relaxed from the opposed order's symmetrised structure and larger moments, the crystal reaches a state with opposed spins that lies 9.6 meV per magnetic atom below the state that is given. So it would distort, and the values are the undistorted crystal's.", "In its magnetic order, a distortion strains the crystal by up to 0.3% and shifts atoms by up to 0.02 Å, which is averaged out in the structure that is given.", "A further run with spin–orbit coupling ended with markedly other moments than the ground state's, which may or may not be the coupling's doing."]}}